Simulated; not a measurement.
{"formula": "NbS3", "space_group": "P2_1/c", "property": "Bader charges", "method": {"name": "r²SCAN+rVV10, with Bader's analysis of the density", "program": "our DFT code", "known_error": "In our tests on over 100 crystals, our DFT code's and VASP's mean charges of an element differed by 0.01 e in the median, and by about 0.3 e at most, in perchlorates, where our DFT code's match a calculation with all the electrons."}, "notes": ["Sites are numbered by element in the order of the structure's list, and are given only where an element's atoms differ by 0.05 e or more.", "A Bader charge is not an oxidation state: in a salt it's usually smaller, and in an alloy it also counts how the atoms share the space.", "Our own script averages the atoms' charges, and gives any maximum of the density on a bond between two like atoms of a non-metal or metalloid to those atoms."], "caution": "The crystal's structure or ground state is in some doubt; see the notes after the results.", "structure": {"cell": {"a": 6.755, "b": 4.995, "c": 18.222, "beta": 90.07}, "sites": [["Nb", "4e", 0.0973, 0.1346, 0.1723], ["Nb", "4e", 0.3508, 0.6351, 0.3231], ["S", "4e", 0.1144, 0.6348, 0.2184], ["S", "4e", 0.1328, 0.0729, 0.9184], ["S", "4e", 0.1324, 0.6701, 0.9219], ["S", "4e", 0.3661, 0.135, 0.272], ["S", "4e", 0.3763, 0.1646, 0.5928], ["S", "4e", 0.3772, 0.5673, 0.5937]], "relaxed_in": "r²SCAN+rVV10", "starting_structure": "a calculated one from the Open Quantum Materials Database"}, "values": {"mean_charges_e": {"Nb": 1.75, "S": -0.58}, "charges_of_unlike_sites_e": {"S1": -0.96, "S2": -0.4, "S3": -0.39, "S4": -0.98, "S5": -0.38, "S6": -0.39}, "mean_basin_volumes_Å3": {"Nb": 12.2, "S": 21.6}}, "ground_state": {"method": "r²SCAN+rVV10", "program": "our DFT code", "energy_above_hull_meV_per_atom": 21, "magnetic_order": "none"}, "notes_on_the_results": {"notes": ["The remaining notes are on the crystal's structure and ground state.", "The crystal lies 21 meV per atom above another structure of this formula, one from the Materials Project in space group P2_1/m.", "In r²SCAN+rVV10, a gap as narrow as this crystal's is often half the real one, or less."]}, "run_times": {"this_property": ["Our DFT code, r²SCAN+rVV10 single point with Bader charges (32 atoms, 60 k-points): 33 s on 16 vCPUs (AMD EPYC)."]}}